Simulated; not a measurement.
{"formula": "C2H8Li2N8O8", "space_group": "C2/c", "property": "relaxed structure and formation energy", "method": {"name": "r²SCAN+rVV10", "program": "dft", "known_error": "On molecular and organic crystals with hydrogen in our tests, none with a Hubbard U, it put 14 formation energies 0.1 eV per atom below their measured enthalpies, and made volumes 5% too small, on average. Its competing phases and elements may have used any of our builds. Put on one zero, their energies agreed within 0.13 meV per atom in nine of ten, but about one magnetic run in fifty ended in another state."}, "notes": ["The hull is built from a list of measured and predicted phases of these elements, in the same method. Most of those were relaxed by a learned potential and then loosely by DFT, which in a few left the potential's cell as it was.", "The formation energy leaves out zero-point energy, which matters with so much hydrogen.", "An organic compound can lie far above the hull and still keep, since its bonds change only over high barriers.", "The groups are judged by their atoms' distances, and leave out bonds to metals.", "A label such as O1 counts that element's sites, in the structure's order.", "The formation energy is relative to bcc Li, graphite, O₂ molecules, N₂ molecules and H₂ molecules.", "Our list of phases has no other structure of this formula, so none was compared.", "The gap in r²SCAN+rVV10 is typically 20 to 30% too narrow, by our tests."], "structure": {"cell": {"a": 6.087, "b": 14.626, "c": 11.229, "beta": 101.27}, "sites": [["Li", "8f", 0.0833, 0.0284, 0.1339], ["C", "8f", 0.16, 0.2395, 0.188], ["O", "8f", 0.0934, 0.0892, 0.5404], ["O", "8f", 0.1047, 0.2999, 0.5497], ["O", "8f", 0.1148, 0.4017, 0.8943], ["O", "8f", 0.2241, 0.0097, 0.8147], ["N", "8f", 0.0615, 0.3196, 0.9048], ["N", "8f", 0.0764, 0.1597, 0.216], ["N", "8f", 0.0807, 0.321, 0.2208], ["N", "8f", 0.1672, 0.2483, 0.8711], ["H", "8f", 0.0079, 0.1372, 0.5708], ["H", "8f", 0.1463, 0.4722, 0.6515], ["H", "8f", 0.2186, 0.1215, 0.5169], ["H", "8f", 0.2141, 0.4285, 0.1883]], "relaxed_in": "r²SCAN+rVV10", "before_relaxation": {"source": "a measured one from the Crystallography Open Database", "space_group": "C2/c", "cell": {"a": 6.141, "b": 14.773, "c": 11.457, "beta": 100.56}, "sites": [["Li", "8f", 0.0854, 0.0282, 0.1338], ["C", "8f", 0.1593, 0.2378, 0.1884], ["O", "8f", 0.0957, 0.0882, 0.5413], ["O", "8f", 0.1014, 0.3003, 0.5497], ["O", "8f", 0.1164, 0.4009, 0.8938], ["O", "8f", 0.2231, 0.0095, 0.8135], ["N", "8f", 0.0637, 0.3194, 0.9047], ["N", "8f", 0.0773, 0.1588, 0.2159], ["N", "8f", 0.0802, 0.3192, 0.2206], ["N", "8f", 0.1689, 0.2486, 0.8712], ["H", "8f", 0.0234, 0.1294, 0.5675], ["H", "8f", 0.1657, 0.4768, 0.663], ["H", "8f", 0.2082, 0.1146, 0.5258], ["H", "8f", 0.2337, 0.4372, 0.1937]]}}, "values": {"formation_energy_eV_per_atom": -0.584, "energy_above_hull_meV_per_atom": 416, "cohesive_energy_eV_per_atom": 4.1, "band_gap_eV": 1.56, "gap_is_direct": false, "least_direct_gap_eV": 1.62, "density_g_per_cm3": 1.94, "volume_Å3_per_atom": 8.75, "magnetic_order": "none", "covalent_groups_of_non_metals_per_formula_unit": {"C2N8O4": 1, "H2O": 4}, "dimensions_of_bonding": 1, "is_polar": false, "nearest_neighbours_Å": {"O–H": 0.97, "O–N": 1.25, "N–N": 1.28, "C–N": 1.34, "Li–O": 2.02}, "neighbours": {"Li": "5 O at 2.02 to 2.23 Å and 1 N at 2.13 Å [LiO₅N octahedron, uneven bonds, angles 74 to 103°; 1 more N at 2.85 Å]", "C": "3 N (1 at 1.34 and 2 at 1.36 Å)", "O1 and O4": "2 H at 0.97 to 0.98 Å (104° apart) and 2 Li at 2.02 to 2.23 Å (Li–O–Li 89 to 93°)", "O2": "1 N at 1.25 Å", "O3": "1 N at 1.25 Å and 1 Li at 2.18 Å", "N1": "2 O at 1.25 Å and 1 N at 1.32 Å", "N2": "1 N at 1.31 Å, 1 C at 1.34 Å (N–N–C 119°) and 1 Li at 2.13 Å", "N3 and N4": "1 N at 1.28 to 1.32 Å and 1 C at 1.36 Å (N–N–C 119 to 120°)", "H1": "1 O at 0.97 Å, facing 1 N at 2.12 Å (O–H···N 176°)", "H2 and H3": "1 O at 0.97 to 0.98 Å, facing 1 O at 1.83 to 1.88 Å (O–H···O 165 to 173°)", "H4": "1 O at 0.98 Å, facing 1 N at 1.84 Å (O–H···N 169°)"}, "shortest_distances_of_other_pairs_Å": {"Li–Li": 2.98}, "lowest_mixture_of_other_formulas": [{"formula": "N2", "space_group": "P4_2/mnm", "share_of_atoms": 0.262, "formation_energy_eV_per_atom": -0.047, "structure_is_from": "the Materials Project"}, {"formula": "NH4HCO3", "space_group": "Pccn", "share_of_atoms": 0.238, "formation_energy_eV_per_atom": -0.965, "structure_is_from": "the Materials Project"}, {"formula": "H2O", "space_group": "R-3", "share_of_atoms": 0.214, "formation_energy_eV_per_atom": -1.067, "structure_is_from": "the Materials Project"}, {"formula": "Li2CO3", "space_group": "C2/c", "share_of_atoms": 0.143, "formation_energy_eV_per_atom": -2.05, "structure_is_from": "the Materials Project"}, {"formula": "LiHCO3", "space_group": "P-1", "share_of_atoms": 0.143, "formation_energy_eV_per_atom": -1.654, "structure_is_by_analogy": true}], "energy_above_that_mixture_meV_per_atom": 416}, "measured": ["Measured at 153 K: a = 6.141 Å, b = 14.773 Å, c = 11.457 Å and β = 100.56° (Zhang et al., CrystEngComm, 2019; COD 7231974). The relaxed volume is 4.0% smaller. In the measured cell, the relaxed fractional coordinates put every atom but H within 0.03 Å of its measured place, and every H within 0.18 Å. A measured place of H is often rough, above all where it was found with X-rays, which hardly see H and put it too near the atom that it is bonded to.", "Measured: volume 9.12 Å³/atom (153 K, diffraction)."], "notes_on_the_results": {"notes": ["DFT reaches this structure both by itself and after a learned potential has taken the relaxation's first steps. No distortion of lower symmetry was looked for, except any that an order of spins or orbitals brings, so the crystal may be unstable against one.", "Through its 5 O, Li shares edges with 2 Li. That count leaves out C and N.", "The strongest bonds, judged by their lengths, form chains, and the shortest contact between those is O–H at 1.83 Å. Between atoms other than H it is O–O at 2.70 Å.", "The relaxed crystal is itself among the listed phases, and the Materials Project or the COD lists a sample in its space group.", "No moments survive from a start with parallel spins.", "The band gap is indirect, from the zone-boundary point k = (0.5, 0.5, −0.5) to Γ. The least direct gap lies at the zone-boundary point k = (0.5, 0.5, −0.5). Here k is in the reciprocal axes of the conventional cell."]}, "run_times": {"relaxation_and_ground_state": ["The learned potential PET-MAD, first guess at the structure, which DFT may not use (56 atoms): 19 s on 4 vCPUs (Intel Xeon).", "r²SCAN+rVV10 single point, 2 runs (56 atoms, 24 k-points, spin-polarised): 3 s each on one H100 GPU.", "r²SCAN+rVV10 relaxation (56 atoms, 24 k-points, 12 steps): 1.7 min on 4 vCPUs (Intel Xeon 6975P-C).", "r²SCAN+rVV10 relaxation, 2 runs (56 atoms): 30 s (16 k-points, 10 steps) and 33 s (96 k-points, 2 steps) on 16 vCPUs (Intel Xeon).", "r²SCAN+rVV10 relaxation (56 atoms, 16 k-points, 5 steps): 4 s on one H100 GPU.", "r²SCAN+rVV10 single point with band energies (56 atoms, 24 k-points, bands at 66 k-points): 3 s on one H100 GPU.", "r²SCAN+rVV10 single point with band energies (56 atoms, 24 k-points, bands at 28 k-points): 43 s on 4 vCPUs (Intel Xeon 6975P-C).", "Together these used 28 vCPU-minutes and 14 s of an H100."]}}